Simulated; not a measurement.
{"series": "adsorption of a growth species, as the face changes (reaction: As₂(g) → As₂*; crystal: GaAs; cover: none)", "what_changes": "the face", "about": "These values are gathered from the members' own records, and the series may have further members that aren't given here. A pair of members is compared in the methods that have both. The methods disagree on it if two put it in opposite orders, each by more than any stated margin, and it's otherwise too close to tell if one is within that margin. Signs are counted likewise. A percentage is null where the mean size is within the margin. Agreement between methods doesn't show that they're right.", "quantities": [{"quantity": "the adsorption energy, in eV", "methods_and_checks": ["Plane-wave PAW DFT on slabs in the DFT code, with no zero-point terms. A learned potential proposed the structures, r²SCAN+rVV10 converged them, and any other method is a single point on those. This sort of step hasn't been checked against measurements. Where 17 of our saddles' energies from the gas were set against experiments, mostly for small molecules on silicon and metals, r²SCAN+rVV10 was off by 0.38 eV on average (70% of their mean size), and too low in 16. On the same structures the error was 0.30 eV (55%) in rev-vdW-DF2, 0.28 eV (51%) in RPBE. RPBE has no dispersion term, so can put a state that dispersion binds, as it does a large adsorbed molecule, far too high. The methods' agreement is therefore also counted without it."], "members": [{"member": "(001)-c(4×4)α", "note": "Its own record lists a doubt. It opens a bond of the surface's as it binds.", "r²SCAN+rVV10": -2.13, "HSE06-D3(BJ)": -2.46, "rev-vdW-DF2": -1.89, "RPBE": -1.25}, {"member": "(001)-c(4×4)β", "note": "Its own record lists a doubt. It opens a bond of the surface's as it binds.", "r²SCAN+rVV10": -1.93, "HSE06-D3(BJ)": -2.34, "rev-vdW-DF2": -1.62, "RPBE": -0.91, "ωB97M-V": -1.8}, {"member": "(001)-β2(2×4)", "note": "Its own record lists a doubt. It opens a bond of the surface's as it binds.", "r²SCAN+rVV10": -2.15, "HSE06-D3(BJ)": -2.48, "rev-vdW-DF2": -1.83, "RPBE": -1.13, "ωB97M-V": -1.94}, {"member": "(110)", "note": "Its own record lists a doubt. It opens a bond of the surface's as it binds.", "r²SCAN+rVV10": -1.37, "HSE06-D3(BJ)": -1.74, "rev-vdW-DF2": -1.31, "RPBE": -0.63, "ωB97M-V": -1.01}, {"member": "(111)A-2×2", "note": "Its own record lists a doubt.", "r²SCAN+rVV10": -1.12, "HSE06-D3(BJ)": -1.43, "rev-vdW-DF2": -0.91, "RPBE": -0.31}, {"member": "(111)B-2×2", "note": "Its own record lists a doubt. It opens a bond of the surface's as it binds.", "r²SCAN+rVV10": -1.6, "HSE06-D3(BJ)": -1.97, "rev-vdW-DF2": -1.4, "RPBE": -0.77, "ωB97M-V": -1.44}], "agreement": {"margin": 0.03, "all methods but RPBE": {"on_each_member's_sign": {"agree": 6, "disagree": 0}, "on_each_pair's_order": {"agree": 14, "disagree": 0, "too_close_to_tell": 1}}, "all methods": {"on_each_member's_sign": {"agree": 6, "disagree": 0}, "on_each_pair's_order": {"agree": 14, "disagree": 0, "too_close_to_tell": 1}}, "HSE06-D3(BJ) against r²SCAN+rVV10": {"on_each_member's_sign": {"agree": 6, "disagree": 0}, "on_each_pair's_order": {"agree": 14, "disagree": 0, "too_close_to_tell": 1}, "mean_difference": -0.353, "mean_absolute_difference_as_percent_of_the_mean_size": 20.6, "mean_absolute_difference_in_changes_between_members_as_percent_of_their_mean_size": 8.5}, "rev-vdW-DF2 against r²SCAN+rVV10": {"on_each_member's_sign": {"agree": 6, "disagree": 0}, "on_each_pair's_order": {"agree": 14, "disagree": 0, "too_close_to_tell": 1}, "mean_difference": 0.223, "mean_absolute_difference_as_percent_of_the_mean_size": 13.0, "mean_absolute_difference_in_changes_between_members_as_percent_of_their_mean_size": 21.4}, "ωB97M-V against r²SCAN+rVV10": {"on_each_member's_sign": {"agree": 4, "disagree": 0}, "on_each_pair's_order": {"agree": 6, "disagree": 0}, "mean_difference": 0.215, "mean_absolute_difference_as_percent_of_the_mean_size": 12.2, "mean_absolute_difference_in_changes_between_members_as_percent_of_their_mean_size": 27.7}, "RPBE against r²SCAN+rVV10": {"on_each_member's_sign": {"agree": 6, "disagree": 0}, "on_each_pair's_order": {"agree": 14, "disagree": 0, "too_close_to_tell": 1}, "mean_difference": 0.883, "mean_absolute_difference_as_percent_of_the_mean_size": 51.5, "mean_absolute_difference_in_changes_between_members_as_percent_of_their_mean_size": 26.8}}}]}